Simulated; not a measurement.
{"formula": "Mg2ZnSe2S", "space_group": "Cmc2_1", "property": "piezoelectric response", "method": {"name": "r²SCAN, from the Berry phases and stresses of strained cells, the Born charges and the vibrations at Γ, at 0 K", "program": "dft", "known_error": "In our tests of r²SCAN on three crystals like wurtzite, d₃₃ was 2 to 20% from the measured one, and a soft crystal's coefficients, or those whose electrons' and atoms' parts largely cancel, can be much further off."}, "notes": ["The coefficients are the independent ones of one domain, in Voigt's notation, with x along a and y in the plane of a and b. e is for a held strain, and d for a free crystal.", "The remaining notes are on the crystal's structure and ground state.", "The gap in r²SCAN is typically 20 to 30% too narrow, by our tests."], "values": {"largest_longitudinal_e_C_per_m2": 0.46, "largest_longitudinal_d_pC_per_N": 8.3, "largest_shear_d_pC_per_N": 10.8, "size_of_hydrostatic_d_pC_per_N": 0.6, "largest_longitudinal_g_mV_m_per_N": 112, "largest_thickness_coupling_k2_percent": 3.2, "largest_shear_thickness_coupling_k2_percent": 4.3, "largest_clamped_film_e31f_C_per_m2": 0.4, "largest_harvesting_figure_GPa": 2.2, "e_C_per_m2": {"e15": 0.13, "e24": 0.12, "e31": 0.2, "e32": 0.2, "e33": -0.46}, "d_pC_per_N": {"d15": 6.5, "d24": 6.2, "d31": 3.8, "d32": 4.0, "d33": -8.3}, "elastic_constants_GPa": {"C11": 89.1, "C12": 47.5, "C13": 39.5, "C22": 87.2, "C23": 38.9, "C33": 91.4, "C44": 20.1, "C55": 19.6, "C66": 20.6}}, "structure": {"cell": {"a": 12.335, "b": 7.063, "c": 6.575}, "sites": [["Mg", "8b", 0.1598, 0.1744, 0], ["Zn", "4a", 0, 0.3483, 0.4813], ["Se", "8b", 0.1596, 0.1752, 0.6086], ["S", "4a", 0, 0.3472, 0.1233]], "relaxed_in": "r²SCAN", "starting_structure": "a calculated one from the Alexandria database"}, "ground_state": {"method": "r²SCAN", "program": "dft", "energy_above_hull_meV_per_atom": 30, "magnetic_order": "none"}, "notes_on_the_results": {"notes": ["The longitudinal e is largest in size along c, at −0.46 C/m². Of that, +0.49 comes from the electrons with the atoms held, and −0.95 from the atoms' shifts, to which the vibration at 264 cm⁻¹ (76% Mg and 23% Se, by kinetic energy) gives −0.65.", "A plate's most nearly longitudinal thickness vibration has a coupling k² of up to 3.2%, with the plate's normal along c. Along it, the static permittivity with the cell held is 7.8, and the stiffness against stretching is 91 GPa. A shear thickness vibration's k² is up to 4.3%, with the normal along (x, y, z) = (0.00, 0.55, 0.84). Its motion is along (x, y, z) = (0.00, 0.87, −0.50), with an e of 0.27 C/m² in size and a stiffness at zero field of 24.3 GPa. The static permittivity along that normal is 7.6.", "In a film that its substrate holds in the plane, the transverse coefficient e₃₁,f, which is the charge on its faces for a stretch in the plane, is up to 0.40 C/m² in size, with the film's normal along c. With that normal, e₃₁,f is +0.40 C/m² for a stretch along (x, y, z) = (0.00, 1.00, 0.00), against +0.39 for one across that. Of the +0.40, −0.46 comes from the electrons with the atoms held, and +0.86 from the atoms' shifts, to which the vibration at 264 cm⁻¹ (76% Mg and 23% Se, by kinetic energy) gives +0.65. The harvesting figure e₃₁,f²/ε is up to 2.2 GPa, with the normal along c, where the film's relative permittivity is 8.0.", "In size, the largest longitudinal d is 8.3 pC/N, along c. The largest voltage coefficient g of a plate with electrodes on its faces, which is d over the free crystal's permittivity, both along its normal, is 112 mV m/N, along c. The largest shear coefficient of any cut is 10.8 pC/N in size, with the field along (x, y, z) = (0.00, 0.53, 0.85), and the shear in a plane that contains the field. The hydrostatic coefficient, which is the polarisation that an equal pressure on all sides gives, is 0.6 pC/N in size. For a field along the polar axis, in whichever sense gives the larger result, the least of the three principal strain coefficients is −4.0 pC/N."]}, "run_times": {"this_property": ["r²SCAN DFPT Γ-point phonons, permittivity and Born charges with their ground state (12 atoms, 36 k-points, further k-points of its own for the field's response): 40 s on 16 vCPUs (AMD EPYC).", "r²SCAN single point with Berry-phase polarisation, 7 runs (12 atoms, 4×4×4 k-mesh): 38 to 60 s each on 4 vCPUs (AMD EPYC), summing to 5.5 min.", "Together these used 33 vCPU-minutes."]}}